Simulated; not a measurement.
{"formula": "CaFe2Cl6", "space_group": "C2/m", "property": "Bader charges", "method": {"name": "r²SCAN+U+rVV10 (U = 2.5 eV on Fe), with Bader's analysis of the density", "program": "our DFT code", "known_error": "In our tests on over 100 crystals, our DFT code's and VASP's mean charges of an element differed by 0.01 e in the median, and by about 0.3 e at most, in perchlorates, where our DFT code's match a calculation with all the electrons."}, "notes": ["A Bader charge is not an oxidation state: in a salt it's usually smaller, and in an alloy it also counts how the atoms share the space.", "Our own script averages the atoms' charges, and gives any maximum of the density on a bond between two like atoms of a non-metal or metalloid to those atoms.", "The remaining notes are on the crystal's structure and ground state.", "In our tests on five chlorides and bromides, the gap in r²SCAN with a U was up to 1.5 eV too narrow.", "r²SCAN+U+rVV10 can choose the wrong magnetic order, or give one to a crystal that really has none.", "With a U, an order of the d orbitals can distort a crystal far more than it really does."], "caution": "The crystal's structure or ground state is in some doubt; see the notes after the results.", "values": {"mean_charges_e": {"Ca": 1.58, "Fe": 1.36, "Cl": -0.72}, "mean_basin_volumes_Å3": {"Ca": 12.8, "Fe": 11.0, "Cl": 29.5}}, "structure": {"cell": {"a": 6.492, "b": 11.108, "c": 5.892, "beta": 90.05}, "sites": [["Ca", "2a", 0, 0, 0], ["Fe", "4g", 0, 0.3325, 0], ["Cl", "4i", 0.3575, 0, 0.7621], ["Cl", "8j", 0.1764, 0.1802, 0.2387]], "relaxed_in": "r²SCAN+U+rVV10 (U = 2.5 eV on Fe)", "starting_structure": "a calculated one, made by putting other elements into a structure from the Materials Project or the Crystallography Open Database and relaxing it with the learned potential PET-OMat"}, "ground_state": {"method": "r²SCAN+U+rVV10", "program": "our DFT code", "energy_above_hull_meV_per_atom": 29, "magnetic_order": "antiferromagnetic", "kind_of_order_is_decided_in_this_method": false}, "notes_on_the_results": {"notes": ["The remaining notes are on the crystal's structure and ground state.", "The crystal's relaxation began in space group P-31m with 9 atoms in the primitive cell, and didn't keep that symmetry.", "The magnetic order is undecided, since the lowest states are too close to rank with confidence.", "The gap depends on the order: in r²SCAN+U+rVV10 and on the same k-points, another state, with a net moment of 8.0 μB per formula unit, has a gap that is 0.08 eV narrower."]}, "run_times": {"this_property": ["Our DFT code, r²SCAN+U+rVV10 single point with Bader charges (18 atoms, 96 k-points, spin-polarised): 35 s on 16 vCPUs (Intel Xeon)."]}}